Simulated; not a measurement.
{"formula": "AlVO3", "space_group": "P1", "property": "relaxed structure and formation energy", "method": {"name": "r²SCAN+U (U = 1 eV on V)", "program": "dft", "known_error": "On oxides and halides with a U in our tests, it missed measured formation enthalpies by 0.03 eV per atom and volumes by 1% on average. Its competing phases and elements may have used any of our builds. Put on one zero, their energies agreed within 0.13 meV per atom in nine of ten, but about one magnetic run in fifty ended in another state."}, "notes": ["A learned potential took the relaxation's first steps, and DFT finished it. No distortion of lower symmetry was looked for, except any that an order of spins or orbitals brings, so the crystal may be unstable against one.", "The hull is built from a list of measured and predicted phases of these elements, in the same method. Most of those were relaxed by a learned potential and then loosely by DFT, which in a few left the potential's cell as it was.", "The energies of the metals with a U, and of O₂, F₂ and Cl₂, each have a shift that is fitted to measured formation enthalpies.", "A label such as Al1 counts that element's sites, in the structure's order.", "The formation energy is relative to fcc Al, V's fitted energy and O₂'s fitted energy.", "In our tests on oxides, the gap in r²SCAN with a U missed measured ones by 0.5 eV on average, and was about as often too wide as too narrow.", "r²SCAN+U can choose the wrong magnetic order, or give one to a crystal that really has none.", "With a U, an order of the d orbitals can distort a crystal far more than it really does."], "caution": "Some of these results are doubtful; see the notes after them.", "values": {"formation_energy_eV_per_atom": -2.865, "energy_above_hull_meV_per_atom": 92, "band_gap_eV": 0.68, "gap_is_direct": false, "least_direct_gap_eV": 0.71, "density_g_per_cm3": 4.07, "volume_Å3_per_atom": 10.28, "magnetic_order": "ferrimagnetic", "kind_of_order_is_decided_in_this_method": false, "net_moment_μB_per_formula_unit": 0.0, "dimensions_of_bonding": 3, "is_polar": true, "nearest_neighbours_Å": {"Al–O": 1.79, "V–O": 1.89}, "neighbours": {"Al1, Al2, Al4 and Al6": "6 O at 1.81 to 2.00 Å [AlO₆ octahedron, uneven bonds, angles 82 to 98°]", "Al3, Al5, Al7 and Al8": "4 O at 1.79 to 1.83 Å [AlO₄ tetrahedron, angles 103 to 118°]", "V1, V2, V3, V4, V5, V6, V7 and V8": "6 O at 1.89 to 2.14 Å [VO₆ octahedron, uneven bonds, angles 80 to 101°]", "O1, O2, O3, O4, O11, O13, O15, O16, O17, O22, O23 and O24": "2 Al at 1.79 to 2.00 Å and 2 V at 2.04 to 2.14 Å", "O5 and O20": "2 Al at 1.84 to 1.86 Å and 1 V at 1.89 to 1.92 Å", "O6 and O19": "3 Al at 1.82 to 2.00 Å and 1 V at 2.08 to 2.09 Å", "O7 and O10": "3 V at 1.89 to 1.94 Å", "O8, O9, O12 and O21": "1 Al at 1.81 to 1.85 Å and 2 V at 1.90 to 1.98 Å", "O14 and O18": "1 Al at 1.79 Å and 3 V at 2.03 to 2.06 Å"}, "shortest_distances_of_other_pairs_Å": {"Al–Al": 2.79, "V–V": 2.8, "Al–V": 2.83}, "lowest_mixture_of_other_formulas": [{"formula": "Al2O3", "space_group": "R-3c", "share_of_atoms": 0.5, "formation_energy_eV_per_atom": -3.397, "structure_is_from": "the Materials Project"}, {"formula": "V2O3", "space_group": "C2/c", "share_of_atoms": 0.5, "formation_energy_eV_per_atom": -2.517, "structure_is_from": "the Materials Project"}], "energy_above_that_mixture_meV_per_atom": 92}, "structure": {"cell": {"a": 5.764, "b": 5.775, "c": 12.982, "alpha": 77.66, "beta": 77.26, "gamma": 89.91}, "sites": [["Al", "1a", 0, 0, 0], ["Al", "1a", 0.0004, 0.4834, 0.0004], ["Al", "1a", 0.125, 0.8555, 0.7513], ["Al", "1a", 0.3285, 0.3252, 0.3381], ["Al", "1a", 0.5353, 0.7752, 0.9295], ["Al", "1a", 0.6593, 0.651, 0.6769], ["Al", "1a", 0.7822, 0.5263, 0.4304], ["Al", "1a", 0.8762, 0.1272, 0.2436], ["V", "1a", 0.0029, 0.9886, 0.5037], ["V", "1a", 0.169, 0.6583, 0.1738], ["V", "1a", 0.3291, 0.8266, 0.3367], ["V", "1a", 0.3325, 0.3213, 0.8386], ["V", "1a", 0.4898, 0.9908, 0.5019], ["V", "1a", 0.6558, 0.6595, 0.1731], ["V", "1a", 0.6642, 0.1604, 0.6776], ["V", "1a", 0.8296, 0.3193, 0.8386], ["O", "1a", 0.0761, 0.0609, 0.8403], ["O", "1a", 0.0771, 0.5603, 0.3435], ["O", "1a", 0.0795, 0.5735, 0.844], ["O", "1a", 0.0884, 0.0852, 0.3306], ["O", "1a", 0.2118, 0.2443, 0.9925], ["O", "1a", 0.226, 0.739, 0.0054], ["O", "1a", 0.2496, 0.7727, 0.4927], ["O", "1a", 0.2551, 0.2198, 0.4839], ["O", "1a", 0.4032, 0.4299, 0.1921], ["O", "1a", 0.4112, 0.8781, 0.1801], ["O", "1a", 0.4274, 0.8948, 0.6714], ["O", "1a", 0.4387, 0.4174, 0.686], ["O", "1a", 0.5694, 0.5671, 0.3439], ["O", "1a", 0.5756, 0.0649, 0.8419], ["O", "1a", 0.5817, 0.0918, 0.3311], ["O", "1a", 0.5849, 0.5809, 0.8376], ["O", "1a", 0.7394, 0.7394, 0.5154], ["O", "1a", 0.741, 0.2305, 0.511], ["O", "1a", 0.7685, 0.7398, 0.0057], ["O", "1a", 0.793, 0.2477, 0.9907], ["O", "1a", 0.8714, 0.4094, 0.6844], ["O", "1a", 0.9045, 0.8871, 0.671], ["O", "1a", 0.92, 0.4219, 0.1586], ["O", "1a", 0.9197, 0.9107, 0.1596]], "relaxed_in": "r²SCAN+U (U = 1 eV on V)", "before_relaxation": {"source": "a calculated one from the Materials Project", "space_group": "Cm", "cell": {"a": 25.765, "b": 5.88, "c": 5.837, "beta": 103.03}, "sites": [["Al", "2a", 0, 0, 0], ["Al", "2a", 0.0002, 0, 0.5186], ["Al", "2a", 0.1219, 0, 0.8761], ["Al", "2a", 0.2144, 0, 0.4738], ["Al", "2a", 0.3383, 0, 0.3524], ["Al", "2a", 0.4643, 0, 0.2259], ["Al", "2a", 0.6683, 0, 0.6784], ["Al", "2a", 0.8755, 0, 0.1432], ["V", "2a", 0.3383, 0, 0.8432], ["V", "2a", 0.668, 0, 0.1767], ["V", "4b", 0.0859, 0.256, 0.3446], ["V", "4b", 0.2512, 0.2564, 0.012], ["V", "4b", 0.4197, 0.2501, 0.6791], ["O", "2a", 0.0793, 0, 0.581], ["O", "2a", 0.0797, 0, 0.0904], ["O", "2a", 0.2552, 0, 0.7708], ["O", "2a", 0.2575, 0, 0.2631], ["O", "2a", 0.4185, 0, 0.4183], ["O", "2a", 0.4209, 0, 0.9322], ["O", "2a", 0.5903, 0, 0.1237], ["O", "2a", 0.5965, 0, 0.5747], ["O", "2a", 0.7405, 0, 0.7797], ["O", "2a", 0.7453, 0, 0.2297], ["O", "2a", 0.9202, 0, 0.9412], ["O", "2a", 0.9213, 0, 0.4281], ["O", "4b", 0.0024, 0.23, 0.2626], ["O", "4b", 0.1651, 0.2536, 0.9169], ["O", "4b", 0.1716, 0.2525, 0.4363], ["O", "4b", 0.3354, 0.2392, 0.11], ["O", "4b", 0.3427, 0.2137, 0.5889], ["O", "4b", 0.496, 0.2937, 0.7559]]}}, "notes_on_the_results": {"notes": ["The crystal's structure is within 0.1 Å of space group Cm.", "The crystal's relaxation began in space group Cm with 40 atoms in the primitive cell, and didn't keep that symmetry.", "Through its 4 to 6 O, each Al shares edges with 0 to 2 Al and 0 to 6 V, and corners with 3 to 5 Al (Al–O–Al 123 to 132°) and 0 to 9 V. Through its 6 O, each V shares edges with 2 to 3 Al and 3 to 4 V, and corners with 4 Al.", "Another structure of this formula, one from the Materials Project in space group R-3, lies 68 meV per atom below the crystal. That structure has a formation energy of −2.934 eV per atom and 9.3 Å³ per atom, and is listed with 10 atoms in its primitive cell. On its own mesh of k-points, that structure's gap is 1.4 eV in r²SCAN+U (a full calculation may find another magnetic order, and a gap that differs by about 1 eV).", "The magnetic order is undecided, since the lowest states are too close to rank with confidence. Its opposed V moments are equal, as in an antiferromagnet, and it counts as ferrimagnetic only because no symmetry relates their sites.", "The gap depends on the order: in r²SCAN+U and on the same k-points, another state, with a net moment of 0.5 μB per formula unit, has a gap that is 0.06 eV wider.", "Occupations of the d shells' natural orbitals, out of 1 for each spin, with U = 1 eV on V: V7, majority 0.99, 0.96, 0.29, 0.23, 0.19 and minority 0.23, 0.20, 0.10, 0.09, 0.07; V3, majority 0.99, 0.95, 0.30, 0.21, 0.18 and minority 0.25, 0.19, 0.11, 0.10, 0.06; V6, majority 0.99, 0.96, 0.30, 0.21, 0.17 and minority 0.25, 0.20, 0.12, 0.08, 0.07; V2, majority 0.99, 0.98, 0.30, 0.21, 0.14 and minority 0.25, 0.19, 0.12, 0.09, 0.07. Other sites are left out.", "The electrons with a U may settle in several states, and this is the lowest that a search found in this cell. The orbitals with a U have less symmetry than the starting structure, and the atoms were free to follow.", "The band gap runs from the top of the valence bands at the zone-boundary point k = (0, 0, 0.5) in the spin of the negative moments to the bottom of the conduction bands at Γ in the other. At their nearest, the two edges' k-points lie 0.25 Å⁻¹ apart. The least direct gap within one spin lies at the zone-boundary point k = (0, 0, 0.5). Here k is in the reciprocal axes of the conventional cell."]}, "run_times": {"relaxation_and_ground_state": ["The learned potential PET-OMat, first guess at the structure, which DFT may not use (40 atoms): 17 s on 4 vCPUs (AMD EPYC).", "r²SCAN+U single point, 68 runs: from 16 s (40 atoms, 18 k-points, spin-polarised, light settings) to 7.5 min (80 atoms, 72 k-points, spin-polarised) on 16 vCPUs (AMD EPYC), summing to 89 min.", "r²SCAN+U search for the lowest filling of the orbitals (40 atoms, 9 k-points, spin-polarised, light settings): 17 min on 4 vCPUs (AMD EPYC).", "r²SCAN+U search for the lowest filling of the orbitals, 2 runs (40 atoms, 9 k-points, spin-polarised, light settings): 36 s to 5.0 min each on 16 vCPUs (AMD EPYC).", "r²SCAN+U relaxation, 10 runs (spin-polarised): from 58 s (40 atoms, 48 k-points, 2 steps) to 6.3 min (80 atoms, 24 k-points, 7 steps) on 16 vCPUs (AMD EPYC), summing to 33 min.", "r²SCAN+U single point with band energies, 2 runs (40 atoms, 144 k-points, spin-polarised): 2.9 min (bands at 52 k-points) and 4.7 min (bands at 192 k-points) on 16 vCPUs (AMD EPYC).", "Together these used 37 vCPU-hours."]}}